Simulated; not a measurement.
{"property": "core-level binding energies and their shifts (XPS)", "surface": "bare cubic TaN(100), distorted", "species": "Sn(NMe2)4 (tetrakis(dimethylamido)tin), adsorbed whole. 2 of its N are each bonded to 1 Ta of the surface; its Sn is bonded to 1 N of the surface; 1 of its H is bonded to 1 Ta of the surface.", "structure_from": "r²SCAN+rVV10 in our DFT code relaxed it, after a search with a learned potential. It's the lowest structure found in which the adsorbate stays whole, but the search also met a lower product of a reaction. In that functional it lies at -3.59 eV from the clean slab and the free adsorbate.", "series": ["Core levels after adsorption of the compounds M(NMe2)4 on bare cubic TaN(100), distorted, changing the central atom M"], "slab": "The slab was cut from the bulk crystal, with 3 atomic layers. The lowest is held at the bulk's places. The best arrangements from annealing with the learned potential PET-MAD-S were at most 0.01 eV lower in DFT. Here its cell has 48 Ta, 52 N, Sn, 8 C and 24 H in all, on 1.54 nm², which makes 0.65 of the added species per nm². Real cubic TaN has vacancies. This perfect, thin slab distorts, which lifts one top N in four and lowers the energy by about 0.17 eV for each top Ta. That pattern is this cell's, not a measured one, and an adsorbate can change it. The clean face is metastable, as a rearranged form of a slab of 64 atoms lies about 0.9 eV lower in r²SCAN+rVV10.", "definition": "A binding energy is the energy that takes one electron out of that atom's core shell, with the other electrons relaxed and the nuclei held, as in the main line of an X-ray photoelectron spectrum (XPS). It counts from the Fermi level. For a shift from a gas, the clean face's work function is added. A shift is this line less the other, so that a positive one is a higher binding energy. Its initial-state part is the change in the depth of the shell's Kohn–Sham level without a hole, and its final-state part is the rest, which is negative where the hole is better screened. Satellites, multiplets and vibrations are left out.", "method": "Plane-wave PAW DFT in VASP 6.6.1, in r²SCAN, RPBE and PBEsol, all on that one structure, with a cutoff of 450 eV, real-space projectors, Gaussian smearing of 0.15 eV, a Γ-centred 3×3 mesh, and the Coulomb kernel cut off across the vacuum. The PAW files are Ta_pv, N_GW, Sn_d, C and H. Each energy is the difference of two self-consistent total energies, with and without the hole (ΔSCF). The hole is spherical and has no spin, and the rest of the core is frozen. The runs have no spin. The electron goes to the Fermi level. Our own classical correction, for a charge and its mirror image with the calculated dipole, takes out the repulsion of the hole's periodic images. Charges are Bader's, from critic2, and count the hole's own. They're only a rough guide to a shift, since a hole makes its atom's basin swell, and the border between two atoms of one element moves easily. So a species' gain of Bader electrons overstates what the hole draws from the slab, most of all where its atom is bonded to the surface. A bond here is a distance within about 0.4 Å of the sum of two covalent radii.", "scale": "The calculation gives only differences, so each functional is made to match one measured line of each element, which no shift depends on: Sn 3d5/2 at 484.9 eV from the Fermi level in white tin (as given by the X-Ray Data Booklet); N 1s at 405.52 eV in NH3 gas (as given by Jana and Herbert, 2023); C 1s at 290.84 eV in CH4 gas (as given by Wang and Chong, 2025); Ta 4f7/2 at 21.6 eV from the Fermi level in tantalum (as given by the X-Ray Data Booklet).", "known_errors": "Our lab check was on faces of metals, clean and with atoms or small molecules. r²SCAN missed 19 measured shifts of the substrate's own top atoms by 0.07 eV on average, or 20% of their mean size (RPBE by 0.06 eV and PBEsol by 0.06 eV), and by 0.1 at most, and had the right sign in 15 of the 15 of 0.2 eV or more. It missed 34 binding energies by 0.20 eV on average, or 0.05% (RPBE by 0.26 eV and PBEsol by 0.27 eV), and by 0.7 at most. In a change of those from one species or surface to another it missed by 0.29 eV, or 23% of the changes' mean size. That met our own marks. It had no case like this one, with such a species on this sort of substrate, so these values' errors may be larger. The scale of Sn and Ta is set in a metallic crystal, and carries over to other materials less well. On such scales r²SCAN's binding energies of gases were off from measurements by -0.1 to +0.1 eV for Sn, -1.2 to -0.3 eV for Ti, -1.1 to -0.3 eV for Cr, +0.3 to +0.4 eV for Fe and +0.2 to +0.9 eV for Co (at most 0.3%), and no other element was tested. A distance between such a line and another element's has that error too, and shifts between like compounds should be surer. On the molecules by which we chose the PAW files, r²SCAN's shifts differed on average from those of all-electron PySCF, whose whole core relaxes, by 0.03 eV for Sn (1%; 5 molecules; 0.17 eV in the final-state part alone), 0.04 eV for N (1%; 8 molecules; 0.02 eV in the final-state part alone), 0.05 eV for C (1%; 10 molecules; 0.03 eV in the final-state part alone) and 0.19 eV for Ta (6%; 3 molecules; 0.07 eV in the final-state part alone). In tests on Al, Cu or Ru, a line moved by 0.02 eV on average and 0.07 at most with the holes twice as far apart, at the same coverage (6 holes, in PBEsol); by 0.01 eV on average and 0.02 at most with a finer k-mesh (6 holes, in PBEsol); by 0.04 eV on average and 0.14 at most with a cutoff of 600 eV and exact projectors (6 holes, in r²SCAN). At the top of a tall species the holes' distance moved one by 0.11 eV. No thicker slab of a metal was tested. No shift of a surface species from a free molecule was checked against measurements, and such a one also has the error of the face's vacuum level. The lines are for this coverage, and include the field of the species in the other cells. In three PBEsol tests outside metals, a quarter of the coverage moved a line by 0.14 to 0.37 eV, or 14 to 27% of the species' change to the vacuum level. A line also depends on its structure: bonds 0.02 Å shorter moved one molecule's Hf 4f by 0.22 eV.", "substrate": {"about": "Its own lines are of a hole in a supercell of 128 atoms of the bulk crystal, at the slab's calculated lattice. The scales' crystals have lattices of their own, so even a pure metal's line can differ a little from the one that sets its scale.", "doubt": "Ta's levels in the clean slab's middle lie 0.8 eV higher than the bulk's, from the Fermi level in r²SCAN. So the slab is probably too thin, or too distorted, and its lines and shifts may be off by as much.", "binding_energy_eV": {"Ta 4f7/2": {"r²SCAN": 24.02, "RPBE": 23.92, "PBEsol": 23.89}, "N 1s": {"r²SCAN": 398.42, "RPBE": 398.45, "PBEsol": 398.64}}, "clean_face's_work_function_eV": {"r²SCAN": 3.28, "RPBE": 3.18, "PBEsol": 3.49}, "work_function_with_the_species_in_r²SCAN_eV": 2.75}, "lines": [{"line": "Sn 3d5/2", "atom": "Sn1", "which_is": "Sn in Sn(NMe2)4, bonded to 4 N, and to N of the surface", "atoms_like_it_with_itself": 1, "bond_lengths_ang": {"N": [2.07, 2.13, 2.2, 2.21], "surface N": [2.27]}, "height_over_the_clean_face's_outermost_heavy_atom_ang": 2.5, "binding_energy_eV": {"r²SCAN": 486.73, "RPBE": 486.54, "PBEsol": 486.44}, "shifts": [{"from": "free Sn(NMe2)4's Sn bonded to 4 N", "eV": {"r²SCAN": -1.47, "RPBE": -1.61, "PBEsol": -1.4}, "initial-state_part_in_r²SCAN_eV": 0.98, "final-state_part_in_r²SCAN_eV": -2.45}], "in_r²SCAN": {"bader_charge_without_and_with_the_hole_e": [2.02, 2.03], "species'_gain_of_bader_electrons_with_the_hole": 0.93, "correction_for_the_hole's_images_already_included_eV": 0.0}}, {"line": "N 1s", "atom": "N2", "which_is": "N in Sn(NMe2)4, bonded to 2 C and Sn, and to Ta of the surface", "atoms_like_it_with_itself": 2, "bond_lengths_ang": {"C": [1.47, 1.48], "Sn": [2.21], "surface Ta": [2.3]}, "height_over_the_clean_face's_outermost_heavy_atom_ang": 1.8, "binding_energy_eV": {"r²SCAN": 399.54, "RPBE": 399.47, "PBEsol": 399.55}, "shifts": [{"from": "the substrate's own line", "eV": {"r²SCAN": 1.12, "RPBE": 1.02, "PBEsol": 0.91}, "initial-state_part_in_r²SCAN_eV": 0.17, "final-state_part_in_r²SCAN_eV": 0.95}, {"from": "free Sn(NMe2)4's N bonded to 2 C and Sn", "eV": {"r²SCAN": -0.56, "RPBE": -0.67, "PBEsol": -0.51}, "initial-state_part_in_r²SCAN_eV": 1.61, "final-state_part_in_r²SCAN_eV": -2.17}], "in_r²SCAN": {"bader_charge_without_and_with_the_hole_e": [-1.23, -1.19], "species'_gain_of_bader_electrons_with_the_hole": 0.66, "range_of_the_like_atoms'_initial-state_shifts_from_this_one_eV": [0.0, 0.05], "correction_for_the_hole's_images_already_included_eV": -0.01}}, {"line": "C 1s", "atom": "C3", "which_is": "C in Sn(NMe2)4, bonded to 3 H and N", "atoms_like_it_with_itself": 1, "bond_lengths_ang": {"H": [1.09, 1.1, 1.1], "N": [1.45]}, "height_over_the_clean_face's_outermost_heavy_atom_ang": 5.6, "doubt": "With a hole in every cell the work function is under 2 eV, so the species probably draws too many electrons. In one such test, putting the holes twice as far apart cut those by 30%, and the line by 0.11 eV. The hole draws much of an electron from the slab, although it lies over 4 Å above the surface. That state may be weak in a spectrum, whose main line would then lie higher.", "binding_energy_eV": {"r²SCAN": 286.74, "RPBE": 286.53, "PBEsol": 286.51}, "shifts": [{"from": "free Sn(NMe2)4's C bonded to 3 H and N", "eV": {"r²SCAN": -0.95, "RPBE": -1.18, "PBEsol": -0.95}, "initial-state_part_in_r²SCAN_eV": 0.22, "final-state_part_in_r²SCAN_eV": -1.17}], "in_r²SCAN": {"bader_charge_without_and_with_the_hole_e": [0.36, -0.8], "species'_gain_of_bader_electrons_with_the_hole": 0.75, "correction_for_the_hole's_images_already_included_eV": -0.05}}, {"line": "C 1s", "atom": "C4", "which_is": "C in Sn(NMe2)4, bonded to 3 H and N", "atoms_like_it_with_itself": 7, "bond_lengths_ang": {"H": [1.09, 1.1, 1.12], "N": [1.44]}, "height_over_the_clean_face's_outermost_heavy_atom_ang": 2.7, "binding_energy_eV": {"r²SCAN": 286.39, "RPBE": 286.26, "PBEsol": 286.17}, "shifts": [{"from": "free Sn(NMe2)4's C bonded to 3 H and N", "eV": {"r²SCAN": -1.29, "RPBE": -1.44, "PBEsol": -1.29}, "initial-state_part_in_r²SCAN_eV": 1.03, "final-state_part_in_r²SCAN_eV": -2.32}], "in_r²SCAN": {"bader_charge_without_and_with_the_hole_e": [0.42, -0.76], "species'_gain_of_bader_electrons_with_the_hole": 0.59, "range_of_the_like_atoms'_initial-state_shifts_from_this_one_eV": [-0.46, 0.18], "correction_for_the_hole's_images_already_included_eV": -0.02}}, {"line": "N 1s", "atom": "N5", "which_is": "N in Sn(NMe2)4, bonded to 2 C and Sn", "atoms_like_it_with_itself": 1, "bond_lengths_ang": {"C": [1.45, 1.45], "Sn": [2.07]}, "height_over_the_clean_face's_outermost_heavy_atom_ang": 4.4, "doubt": "With a hole in every cell the work function is under 2 eV, so the species probably draws too many electrons. In one such test, putting the holes twice as far apart cut those by 30%, and the line by 0.11 eV. The hole draws much of an electron from the slab, although it lies over 4 Å above the surface. That state may be weak in a spectrum, whose main line would then lie higher.", "binding_energy_eV": {"r²SCAN": 398.89, "RPBE": 398.78, "PBEsol": 398.87}, "shifts": [{"from": "the substrate's own line", "eV": {"r²SCAN": 0.46, "RPBE": 0.33, "PBEsol": 0.23}, "initial-state_part_in_r²SCAN_eV": -1.04, "final-state_part_in_r²SCAN_eV": 1.5}, {"from": "free Sn(NMe2)4's N bonded to 2 C and Sn", "eV": {"r²SCAN": -1.21, "RPBE": -1.36, "PBEsol": -1.19}, "initial-state_part_in_r²SCAN_eV": 0.4, "final-state_part_in_r²SCAN_eV": -1.61}], "in_r²SCAN": {"bader_charge_without_and_with_the_hole_e": [-1.29, -1.18], "species'_gain_of_bader_electrons_with_the_hole": 0.75, "correction_for_the_hole's_images_already_included_eV": -0.11}}, {"line": "N 1s", "atom": "N6", "which_is": "N in Sn(NMe2)4, bonded to 2 C and Sn", "atoms_like_it_with_itself": 1, "bond_lengths_ang": {"C": [1.43, 1.44], "Sn": [2.13]}, "height_over_the_clean_face's_outermost_heavy_atom_ang": 3.0, "binding_energy_eV": {"r²SCAN": 398.8, "RPBE": 398.7, "PBEsol": 398.79}, "shifts": [{"from": "the substrate's own line", "eV": {"r²SCAN": 0.38, "RPBE": 0.25, "PBEsol": 0.15}, "initial-state_part_in_r²SCAN_eV": -0.66, "final-state_part_in_r²SCAN_eV": 1.04}, {"from": "free Sn(NMe2)4's N bonded to 2 C and Sn", "eV": {"r²SCAN": -1.29, "RPBE": -1.44, "PBEsol": -1.27}, "initial-state_part_in_r²SCAN_eV": 0.78, "final-state_part_in_r²SCAN_eV": -2.07}], "in_r²SCAN": {"bader_charge_without_and_with_the_hole_e": [-1.24, -1.19], "species'_gain_of_bader_electrons_with_the_hole": 0.73, "correction_for_the_hole's_images_already_included_eV": -0.02}}, {"line": "Ta 4f7/2", "atom": "Ta7", "which_is": "surface Ta bonded to 5 N, and to N of the species", "atoms_like_it_with_itself": 2, "bond_lengths_ang": {"N": [2.23, 2.26, 2.27, 2.27, 2.31], "species N": [2.3]}, "height_over_the_clean_face's_outermost_heavy_atom_ang": -0.5, "binding_energy_eV": {"r²SCAN": 23.9, "RPBE": 23.75, "PBEsol": 23.71}, "shifts": [{"from": "the substrate's own line", "eV": {"r²SCAN": -0.12, "RPBE": -0.16, "PBEsol": -0.18}, "initial-state_part_in_r²SCAN_eV": -0.24, "final-state_part_in_r²SCAN_eV": 0.12}], "in_r²SCAN": {"bader_charge_without_and_with_the_hole_e": [1.81, 1.3], "range_of_the_like_atoms'_initial-state_shifts_from_this_one_eV": [0.0, 0.08], "correction_for_the_hole's_images_already_included_eV": 0.0}}, {"line": "N 1s", "atom": "N8", "which_is": "surface N bonded to 4 Ta, and to Sn of the species", "atoms_like_it_with_itself": 1, "bond_lengths_ang": {"Ta": [2.19, 2.19, 2.26, 2.27], "species Sn": [2.27]}, "height_over_the_clean_face's_outermost_heavy_atom_ang": 0.3, "binding_energy_eV": {"r²SCAN": 397.91, "RPBE": 397.93, "PBEsol": 398.12}, "shifts": [{"from": "the substrate's own line", "eV": {"r²SCAN": -0.52, "RPBE": -0.52, "PBEsol": -0.52}, "initial-state_part_in_r²SCAN_eV": -0.53, "final-state_part_in_r²SCAN_eV": 0.01}], "in_r²SCAN": {"bader_charge_without_and_with_the_hole_e": [-1.58, -1.37], "correction_for_the_hole's_images_already_included_eV": 0.0}}, {"line": "Ta 4f7/2", "atom": "Ta9", "which_is": "surface Ta bonded to 5 N and H", "atoms_like_it_with_itself": 1, "bond_lengths_ang": {"N": [2.16, 2.19, 2.22, 2.25, 2.35], "H": [2.25]}, "height_over_the_clean_face's_outermost_heavy_atom_ang": -0.7, "binding_energy_eV": {"r²SCAN": 23.79, "RPBE": 23.63, "PBEsol": 23.6}, "shifts": [{"from": "the substrate's own line", "eV": {"r²SCAN": -0.23, "RPBE": -0.28, "PBEsol": -0.29}, "initial-state_part_in_r²SCAN_eV": -0.36, "final-state_part_in_r²SCAN_eV": 0.13}], "in_r²SCAN": {"bader_charge_without_and_with_the_hole_e": [1.7, 1.19], "correction_for_the_hole's_images_already_included_eV": 0.0}}], "agreement_of_the_functionals": {"shifts_whose_sign_they_agree_on": 12, "shifts_whose_sign_they_disagree_on": 0, "their_mean_span": "0.16 eV, or 20% of the shifts' mean size"}, "clean_face's_top_atoms'_binding_energies_in_r²SCAN_eV": ["N bonded to 5 Ta, 0.0 Å deep: 397.65", "Ta bonded to 5 N, 0.7 Å deep: 23.85", "N bonded to 5 Ta, 0.6 Å deep: 397.33"], "structure": {"about": "In Å, with z along the outward normal. The atoms with lines are numbered, and the rest of the species and the slab's nearest atoms follow.", "cell_ang": [[12.409, 0.0, 0.0], [0.0, 12.409, 0.0], [0.0, 0.0, 22.0]], "atoms": ["Sn1 0.00 0.00 0.00", "N2 1.81 1.05 -0.73", "C3 0.00 -0.29 3.08", "C4 1.12 -2.75 0.24", "N5 -0.02 0.64 1.96", "N6 -0.10 -2.05 0.57", "Ta7 -1.44 0.95 -3.02", "N8 0.01 -0.58 -2.19", "Ta9 -1.40 -1.97 -3.14", "C 0.05 2.00 2.47", "H -0.85 -0.11 3.75", "H 0.92 -0.18 3.68", "H -0.06 -1.32 2.72", "H 0.05 2.74 1.67", "H 0.96 2.16 3.07", "H -0.80 2.22 3.12", "C 2.94 0.27 -0.19", "C 1.97 2.41 -0.18", "H 2.93 -0.75 -0.56", "H 2.93 0.28 0.91", "H 3.89 0.73 -0.50", "H 2.90 2.85 -0.58", "H 1.14 3.05 -0.47", "H 2.05 2.39 0.91", "C -2.93 0.44 -0.21", "N -1.74 1.13 -0.75", "C -1.82 2.50 -0.23", "H -3.84 0.96 -0.54", "H -2.99 -0.58 -0.58", "H -2.92 0.45 0.88", "H -2.71 3.00 -0.64", "H -0.94 3.08 -0.51", "H -1.91 2.50 0.86", "C -1.29 -2.70 0.12", "H 1.48 -2.62 -0.82", "H 0.99 -3.84 0.34", "H 1.94 -2.43 0.89", "H -1.56 -2.52 -0.97", "H -2.16 -2.36 0.69", "H -1.21 -3.79 0.18", "N -1.60 -1.89 -5.29", "Ta 1.44 -1.95 -3.14", "N 0.04 -3.64 -2.89", "N 0.05 2.62 -2.87", "N -3.13 -0.53 -3.06", "Ta 1.48 0.93 -3.00", "N -1.58 0.85 -5.29", "N -3.08 2.58 -3.08", "N -3.06 -3.63 -3.05", "N -9.30 2.58 -3.07", "N 3.14 -0.54 -3.07", "Ta -4.78 1.11 -3.18", "Ta -7.61 1.14 -3.16", "Ta 0.07 -0.48 -5.10", "Ta -0.15 -3.60 -5.20", "N 3.11 -3.62 -3.05", "Ta -1.42 4.24 -3.18", "Ta 1.43 4.27 -3.17", "Ta -0.16 2.58 -5.17", "Ta -2.88 -3.64 -5.24", "Ta -2.87 2.58 -5.23", "Ta -3.30 -0.53 -5.22", "Ta -1.42 -5.27 -3.17", "N -0.01 5.69 -2.43"]}, "run_times": ["the ground state of a slab in VASP, in PBEsol and then RPBE and then r²SCAN (133 atoms): 2,968 s on 16 vCPUs (AMD EPYC).", "a core hole of a slab in VASP, in PBEsol and then RPBE and then r²SCAN, 9 runs (133 atoms): 2,214 to 6,001 s each on 16 vCPUs (AMD EPYC, Intel Xeon)."]}